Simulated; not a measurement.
{"title": "Sb dissolved in Nb", "series": ["Guests in Nb, on the host's site", "Sb in elemental metals, on the host's site"], "method": "Plane-wave PAW DFT in our DFT code, in a neutral periodic cell of the ideal crystal, of fixed size, at 0 K, with no zero-point energy or spin–orbit coupling. The learned potential PET-OMat-S 1.0 proposed starting structures, and gives none of the values. r²SCAN relaxed them with quicker settings: a 2×2×2 k-mesh, a smearing of 0.2 eV, coarser grids, larger cores for a host's late metals, and plane waves that fade out around 390 eV. r²SCAN's energies are single points at those structures, on a 5×5×5 mesh (interpolated from a coarser one) with that cutoff at 390 eV and a search for lower electronic and magnetic states, and are extrapolated from a smearing of 0.1 eV to none. PBEsol, RPBE and optB86b-vdW gave single points on the coarse mesh, with spin only where r²SCAN has moments and with those structures stretched to each one's own lattice, and take r²SCAN's correction for the mesh.", "definitions": "A solution energy is that of putting one guest atom in the crystal, and is positive where that costs energy. The guest comes from rhombohedral Sb. A removed host atom joins the host. A relaxation volume is by how much the defect would swell a free crystal, from the cell's pressure. The strain energy is roughly what that swelling would take off the solution energy, and hasn't been taken off. A route's highest saddle includes the making of any vacancy, and so is its activation energy in equilibrium, along its easiest direction. Routes and sites that aren't listed aren't compared, and may be lower.", "known_errors": "These solution energies haven't been checked against measurements. In metals, solutes' activation energies by vacancies were on average 6% off the measured ones, and their differences 74%. That misses our mark for the differences. In tests, a final mesh 1.6 times as dense moved 9 solution energies by 0.03 eV on average (0.9% of their size, and 0.06 eV at most). Cells of twice the size moved 15 solution energies by 0.05 eV on average (1.4% of their size, and 0.19 eV at most). VASP in our DFT code's place moved 9 solution energies by 0.01 eV on average (0.3% of their size, and 0.03 eV at most).", "host": {"name": "Nb", "structure": "body-centred cubic", "space_group": "Im-3m (229)", "r²SCAN lattice constants, Å": [3.304, 3.304, 3.304], "r²SCAN bulk modulus, GPa": 175, "supercell": "108 sites, at least 14.02 Å from their images"}, "sites": {"on the Nb site": {"solution energy, eV": {"r²SCAN": -1.2, "PBEsol": -1.04, "RPBE": -0.84, "optB86b-vdW": -0.9}, "agreement": "r²SCAN, PBEsol, RPBE and optB86b-vdW put it from -1.20 to -0.84 eV, a spread of 30% of r²SCAN's value.", "in r²SCAN": {"guest's nearest atoms' distances, Å": {"Nb": [2.94, 2.94, 2.94, 2.94, 2.94, 2.94, 2.94, 2.94, 3.29, 3.29, 3.29, 3.29, 3.29, 3.29]}, "guest's Bader charge, e": -1.09, "guest's Bader volume, Å³": 24.2, "guest's moment, μB": 0.0, "relaxation volume, Å³": 2.5, "those distances in the perfect crystal, Å": {"Nb": [2.86, 2.86, 2.86, 2.86, 2.86, 2.86, 2.86, 2.86, 3.3, 3.3, 3.3, 3.3, 3.3, 3.3]}, "guest's distance from the site, Å": 0.0, "largest move of a host atom, Å": 0.08, "strain energy of the fixed cell, eV": 0.0, "atoms around the guest (x y z from it, Å)": "Nb 1.69 1.70 1.69; Nb 1.70 1.69 -1.69; Nb -1.70 -1.69 1.69; Nb -1.69 1.69 1.70; Nb 1.69 -1.70 -1.70; Nb -1.70 1.70 -1.70; Nb -1.70 -1.70 -1.69; Nb 1.70 -1.70 1.70; Nb -3.29 0.00 0.00; Nb 0.00 3.29 0.00; Nb 3.29 0.00 0.00; Nb 0.00 -3.29 0.00; Nb 0.00 0.00 -3.29; Nb 0.00 0.00 3.29"}}}, "compared": {"each route's highest saddle over the guest on its lowest site, eV": {"by vacancies": {"r²SCAN": 3.17, "PBEsol": 3.24, "RPBE": 2.97, "optB86b-vdW": 3.18}}}, "run_times": ["r²SCAN relaxation of the perfect supercell, in our DFT code (108 atoms): 98 s on 16 vCPUs (AMD EPYC).", "r²SCAN single points at the full cutoff, on the fine mesh with a search for lower electronic states, and on the coarse mesh, in our DFT code (108 atoms): 810 s on 16 vCPUs (AMD EPYC).", "single points in PBEsol, RPBE, optB86b-vdW, in our DFT code (108 atoms): 197 s on 8 vCPUs (AMD EPYC).", "relaxations of a reference crystal or molecule in each functional, in our DFT code, 4 runs (1 to 6 atoms): 5 to 56 s each on 8 vCPUs (AMD EPYC).", "a search for single sites' forms with the learned potential PET-OMat-S 1.0, which only proposes structures (108 atoms): 50 s on 4 vCPUs (AMD EPYC).", "r²SCAN relaxations of one site, in our DFT code (108 atoms): 143 s on 8 vCPUs (AMD EPYC 9755).", "r²SCAN single points at the full cutoff, on the fine mesh with a search for lower electronic states, and on the coarse mesh, in our DFT code (108 atoms): 34 s on one H100.", "single points in PBEsol, RPBE, optB86b-vdW, in our DFT code (108 atoms): 10 s on one H100."]}